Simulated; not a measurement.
{"formula": "Y2W2O9", "space_group": "P2_1/c", "property": "electric field gradients and quadrupole couplings", "method": {"name": "r²SCAN", "program": "dft", "known_error": "In our tests on 74 crystals, 83 quadrupole couplings of various elements lay typically 10% from the measured ones, and within 25% four times in five, though small ones can be far off."}, "notes": ["The gradients are for atoms at rest. Vzz is the tensor's principal value of largest size. A coupling is the size of eQVzz/h, for the isotope's tabulated quadrupole moment Q (Stone, IAEA, INDC(NDS)-0833, 2021). A site's number counts its element's sites in the structure's order.", "Spin–orbit coupling is left out, which can move the gradients at and beside W. In our tests it moved some heavy elements' by next to nothing, and Bi's in Bi₂Se₃ by over half.", "We haven't compared a gradient at W1 and W2 with measurement, so the known error doesn't cover it.", "The remaining notes are on the crystal's structure and ground state.", "In a wide-gap oxide of Ti, V, Nb, Ta, Mo or W, the gap in r²SCAN is typically 0 to 15% below the measured edge of absorption, by our tests."], "caution": "Some of these results are doubtful; see the notes after them.", "structure": {"cell": {"a": 7.537, "b": 9.627, "c": 9.131, "beta": 108.05}, "sites": [["Y", "4e", 0.2069, 0.0482, 0.4306], ["Y", "4e", 0.2723, 0.0588, 0.8412], ["W", "4e", 0.0768, 0.7223, 0.4633], ["W", "4e", 0.436, 0.7441, 0.2674], ["O", "4e", -0.0022, 0.5916, 0.3175], ["O", "4e", 0.0537, 0.1038, 0.6077], ["O", "4e", 0.0941, 0.2046, 0.9319], ["O", "4e", 0.2358, 0.6336, 0.1455], ["O", "4e", 0.2482, 0.6819, 0.8665], ["O", "4e", 0.2745, 0.6197, 0.5814], ["O", "4e", 0.3923, 0.2114, 0.3351], ["O", "4e", 0.4372, 0.0931, 0.6536], ["O", "4e", 0.4891, 0.1125, 0.0884]], "relaxed_in": "r²SCAN", "starting_structure": "a calculated one from the Alexandria database"}, "values": {"sites": {"Y1": {"Vzz_1e21_V_per_m2": 6.29, "asymmetry": 0.97}, "Y2": {"Vzz_1e21_V_per_m2": 7.51, "asymmetry": 0.14}, "W1": {"Vzz_1e21_V_per_m2": 28.0, "asymmetry": 0.8}, "W2": {"Vzz_1e21_V_per_m2": 27.4, "asymmetry": 0.9}, "O1": {"Vzz_1e21_V_per_m2": -1.01, "asymmetry": 0.56, "Vzz_axis": "at 80° to its shortest bond (to W)", "isotope": "17O", "quadrupole_coupling_size_MHz": 0.627, "highest_NQR_line_MHz": 0.178}, "O2": {"Vzz_1e21_V_per_m2": 3.89, "asymmetry": 0.59, "Vzz_axis": "at 32° to its shortest bond (to W)", "isotope": "17O", "quadrupole_coupling_size_MHz": 2.41, "highest_NQR_line_MHz": 0.681}, "O3": {"Vzz_1e21_V_per_m2": 2.04, "asymmetry": 0.25, "Vzz_axis": "at 36° to its shortest bond (to W)", "isotope": "17O", "quadrupole_coupling_size_MHz": 1.26, "highest_NQR_line_MHz": 0.374}, "O4": {"Vzz_1e21_V_per_m2": -2.93, "asymmetry": 0.27, "Vzz_axis": "at 68° to its shortest bond (to W)", "isotope": "17O", "quadrupole_coupling_size_MHz": 1.81, "highest_NQR_line_MHz": 0.536}, "O5": {"Vzz_1e21_V_per_m2": 4.92, "asymmetry": 0.44, "Vzz_axis": "at 25° to its shortest bond (to W)", "isotope": "17O", "quadrupole_coupling_size_MHz": 3.05, "highest_NQR_line_MHz": 0.882}, "O6": {"Vzz_1e21_V_per_m2": -1.42, "asymmetry": 0.92, "Vzz_axis": "at 70° to its shortest bond (to W)", "isotope": "17O", "quadrupole_coupling_size_MHz": 0.876, "highest_NQR_line_MHz": 0.235}, "O7": {"Vzz_1e21_V_per_m2": 1.59, "asymmetry": 0.89, "Vzz_axis": "at 43° to its shortest bond (to W)", "isotope": "17O", "quadrupole_coupling_size_MHz": 0.986, "highest_NQR_line_MHz": 0.265}, "O8": {"Vzz_1e21_V_per_m2": 3.07, "asymmetry": 0.88, "Vzz_axis": "at 46° to its shortest bond (to W)", "isotope": "17O", "quadrupole_coupling_size_MHz": 1.9, "highest_NQR_line_MHz": 0.513}, "O9": {"Vzz_1e21_V_per_m2": -1.73, "asymmetry": 0.62, "Vzz_axis": "at 82° to its shortest bond (to W)", "isotope": "17O", "quadrupole_coupling_size_MHz": 1.07, "highest_NQR_line_MHz": 0.301}}}, "ground_state": {"method": "r²SCAN", "program": "dft", "energy_above_hull_meV_per_atom": 14, "magnetic_order": "none"}, "notes_on_the_results": {"notes": ["By Löwdin's projections, O2's p orbital along the axis of Vzz holds 1.59 electrons, and the two across it 1.70 each on average; O5's p orbital along the axis of Vzz holds 1.58 electrons, and the two across it 1.71 each on average; O8's p orbital along the axis of Vzz holds 1.58 electrons, and the two across it 1.67 each on average. These counts move charge from anions to cations, so they compare only between sites with like neighbours, and to about 0.03 electron. In our tests an imbalance of under 0.2 electron followed the gradient poorly.", "Where the asymmetry is near 1, Vzz's sign and axis say little."]}, "run_times": {"this_property": ["r²SCAN single point with electric field gradients (52 atoms, 72 k-points): 27 s on 16 vCPUs (AMD EPYC).", "r²SCAN single point (52 atoms, 72 k-points): 44 s on 16 vCPUs (AMD EPYC).", "Together these used 19 vCPU-minutes."]}}